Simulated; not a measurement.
{"material": "amorphous Sb₃₈Se₆₂", "family": "infrared chalcogenide glasses", "design": {"base": "Se", "second": "Sb", "second_percent": 38, "third": null, "third_percent": 0, "fourth": null, "fourth_percent": 0}, "nominal_atomic_percent": {"Sb": 38.0, "Se": 62.0}, "method": "A learned potential (a NEP) made 4 melts of about 100 atoms at 1400 K. The DFT code then cooled them on r²SCAN+rVV10's own forces, from 1200 to 300 K at 14 K/ps under 0.3 GPa, at Γ, with large-core PAW datasets, a cutoff of 300 eV, a smearing of 0.15 eV, steps of 10 fs and a loose convergence of the electrons. It then relaxed the atoms and the volume at 0 K, with its usual datasets. The load was chosen to bring six trial glasses near their measured densities when a learned potential cooled them. So fast a quench leaves more disorder than a real glass has, and the composition may really crystallise or unmix. The DFT code calculated the cells in r²SCAN+rVV10 at Γ, without spin. A cell counts as relaxed if no force is over 0.15 eV/Å. A learned potential proposes how the ions follow a strain or a field, and directions in which it slides are pinned. That can leave one cell's modulus a fifth too high. The moduli are Voigt's averages, an upper bound. Neighbours are counted within 0.4 Å of the sum of their covalent radii but not across four-membered rings, and their means are over the atoms. The mean bond length averages each kind of bond's median. The formation energy is from the elements' crystals, in the same build and at the same cutoff but on their own k-meshes, with no correction. The electrons' responses are plain r²SCAN's. ε∞ and the Born charges are by perturbation theory, on a shifted 2×2×2 mesh. The spectrum is the DFT code's, of independent electrons on a 2×2×2 mesh, with the empty bands raised by HSE06's shift. Tauc's line is fitted where α is 100,000 to 400,000 per cm. The index is at 1550 nm, from that spectrum alone. The index leaves out the defects' absorption, below the Tauc gap or under 0.25 eV in r²SCAN. From that cut up to the foot of the range of Tauc's fit, or to 0.2 eV above the cut if that is higher, ε₂ is capped by a curve of Tauc's form, (1 − cut/E)², which is scaled to meet the spectrum there, so that ε₂ falls to zero with no step. That shape is a choice. The index's standard error holds the cut and the cap still. A nearly gapless cell's index can be a fifth from the others'. In plain r²SCAN the mean gap of the cells is 1.24 eV at Γ, but 1.11 eV on the spectrum's mesh, so a gap at Γ can overstate a cell's band gap.", "check_against_measurements": "None of these values has been checked against measurements.", "density_g_per_cm3": {"mean": 5.045, "standard_error": 0.051, "cells": 4}, "youngs_modulus_gpa": null, "refractive_index": {"mean": 3.103, "standard_error": 0.051, "cells": 4}, "static_dielectric_constant": {"mean": 22.031, "standard_error": 1.862, "cells": 4}, "tauc_gap_ev": {"mean": 1.499, "standard_error": 0.069, "cells": 4}, "mean_coordination": {"mean": 2.475, "standard_error": 0.033, "cells": 4}, "mean_bond_length_angstrom": {"mean": 2.616, "standard_error": 0.003, "cells": 4}, "formation_energy_ev_per_atom": {"mean": -0.174, "standard_error": 0.003, "cells": 4}, "reuss_lower_bound_on_youngs_modulus_gpa": null, "neighbours": {"Sb": {"Se": {"number": 3.112, "median_distance_angstrom": 2.626}}, "Se": {"Sb": {"number": 1.907, "median_distance_angstrom": 2.626}, "Se": {"number": 0.169, "median_distance_angstrom": 2.362}}}, "spectrum": {"note": "Near and below the gap it includes the defect states that so fast a quench leaves. There one cell's transition can dominate, and so coarse a mesh can exaggerate it.", "photon_energy_ev": [0.5, 1.0, 1.5, 2.0, 2.5, 3.0, 3.5, 4.0, 4.5], "epsilon_2": [0.0, 0.0, 0.22, 3.016, 7.74, 11.61, 13.356, 13.108, 11.675]}, "each_cells_hse06_gap_between_levels_at_gamma_ev": [1.74, 1.72, 1.546, 1.507], "hse06_shift_of_the_spectrum_ev": 0.396, "each_cells_refractive_index": [2.986, 3.045, 3.19, 3.188], "notes_on_the_results": {"why_null": "Values of youngs_modulus_gpa and reuss_lower_bound_on_youngs_modulus_gpa that aren't known to be sound are left out.", "remarks": ["HSE06's highest filled and lowest empty levels at Γ may be a defect's.", "HSE06's shift is how much further apart it puts the six levels on each side of the gap, on average, than r²SCAN does.", "Tauc's line is fitted to the cells' mean r²SCAN spectrum of independent electrons, raised by HSE06's shift, where α is 100,000 to 400,000 cm⁻¹.", "The cells that have a spectrum have a mean density of 5.045 g/cm³.", "The index depends on the place and the shape of its cut. With a linear ramp from 0.2 eV below the cut to 0.2 eV above it, in place of the cap, it would be 3.109."]}, "run_times": ["melt and quench on a learned NEP in LAMMPS, and an anneal on PET-MAD-S 1.6, of which only 4 hot melts are used here, 6 runs (100 atoms): 901 to 1,328 s each on 4 vCPUs (AMD EPYC).", "r²SCAN+rVV10 dynamics in the DFT code, for one of a quench's four stages, 16 runs (100 atoms): 171 to 293 s each on one H100.", "r²SCAN+rVV10 relaxation, 4 runs (100 atoms): 177 to 390 s each on 8 vCPUs (Intel Xeon).", "r²SCAN optical spectrum and HSE06 levels in the DFT code, 4 runs (100 atoms): 131 to 472 s each on 16 vCPUs (AMD EPYC, Intel Xeon).", "r²SCAN+rVV10 elastic constants in the DFT code, with the ions' moves proposed by the learned potential PET-MAD-S 1.6, 4 runs (100 atoms): 304 to 422 s each on 16 vCPUs (Intel Xeon).", "r²SCAN response to a field in the DFT code, 4 runs (100 atoms): 21 to 23 s each on one H100.", "r²SCAN+rVV10 force constants in the DFT code, along moves proposed by the learned potential PET-MAD-S 1.6, 4 runs (100 atoms): 182 to 361 s each on 16 vCPUs (AMD EPYC, Intel Xeon)."]}